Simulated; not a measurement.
{"property": "migration barrier of a dopant or an impurity", "host": "YF3", "host_structure": "orthorhombic", "guest": "Pd", "defect": "interstitial Pd", "charge": 0, "unpaired_electrons": 0, "choice_of_charge": "A rough first look in r²SCAN tried the charges +2, +1 and 0. This one was taken as the lowest of those over part of the gap. It needn't be the stable one at a given Fermi level.", "definition": "The highest point of the lowest path that was found on which the guest can travel without end in at least one direction, counted from the defect's lowest form (a form is a relaxed local minimum), at a fixed charge and spin. As for diffusion in equilibrium, the path needn't pass through that form, though a guest that starts there has to get out of it first. The guest may take a host atom's site while that atom stays beside it (within 3.3 Å for the lowest form, unless the path has a lower one, and about 4.6 Å on the way, or 0.3 Å more in the larger cell). It leaves out the energy to form the defect, and any trapping at others.", "method": "Plane-wave PAW DFT in our DFT code, on the host's r²SCAN lattice, with the supercell fixed and all atoms free. Forms were relaxed from many starts and joined by climbing-image elastic bands, in r²SCAN at 420 eV, in 64 sites with one mean-value k-point. The search then went on from its low forms and hops in 256 sites with the Γ point. In all it took 87 relaxations and 46 bands in r²SCAN. r²SCAN's barrier is from single points on the deciding structures, at 520 eV with one mean-value k-point. HSE06's adds to each of those the change from r²SCAN to HSE06 in the 64-site cell, where both relaxed the forms and the bands. HSE06 had no search of its own. The barrier has no spin polarisation. Single points at 420 eV, with the searches' k-points, then tested the lowest form and the highest saddle against r²SCAN's triplet and, if that lay under 2.5 eV above, against a start with opposite spins. Warnings about magnetism can come from those. There is no zero-point, thermal, spin–orbit or added dispersion term.", "known_errors": "Against measured barriers of interstitials, r²SCAN missed 13 in covalent semiconductors, mostly silicon, by 0.11 eV on average (at worst 0.75 too low); 5 of H, Li and He in TiO₂, SnO₂ and In₂O₃ by 0.42 eV on average (at worst 1.15 too low); and 10 loosely measured ones, most in nitrides, by 0.43 eV on average (at worst 1.15 too low). HSE06 did about as well. None was of a halogen or in HfO₂, ZrO₂ or Al₂O₃, and a measured barrier can include trapping or be along a harder direction. The search can miss a lower form or path. A second one, with other random starts and twice the effort, moved 3 of 97 barriers by over 0.1 eV. VASP, on the same structures, came within 0.02 eV of 18 r²SCAN barriers of closed-shell defects in hosts with a gap, on average, and 0.11 at worst.", "migration_barrier_eV": {"r2SCAN": 0.55, "HSE06": 0.54}, "r2SCAN_barrier_is_for_travel": "along [0 1 0]", "directions": {"about": "These are r²SCAN's as relaxed, and those by extent count from form A. Directions and planes are in the conventional cell, and stand for their equivalents, which together may span more dimensions than one path does. All but the lowest had a lighter search, and so are upper bounds.", "r2SCAN_barriers_by_extent_of_travel_eV": {"along [0 1 0]": 0.55, "in all three dimensions": 1.0}}, "path": {"about": "Structures and energies here are r²SCAN's as relaxed, before the final single points, and energies count from form A. A letter stands for all of a form's copies by symmetry, and a hop may be taken either way. Up to five of the lowest forms are listed, with those on the path. Other atoms than those named may lie well off their sites.", "forms": {"A": {"r2SCAN_energy_eV": 0.0, "is": "Pd between the sites. Nearest to the guest are 2 F at 2.04 to 2.12 Å and 2 F at 2.36 to 2.53 Å."}, "B": {"r2SCAN_energy_eV": 0.36, "is": "Pd between the sites. Nearest to the guest are 2 F at 2.02 to 2.15 Å and 1 F at 2.45 Å."}}, "hops": [{"hop": 1, "between": ["A", "A"], "largest_moves": "Pd by 1.9 Å", "r2SCAN_energies_along_it_eV": [0.0, 0.23, 0.54, 0.4, 0.08, 0.0]}, {"hop": 2, "between": ["A", "A"], "largest_moves": "Pd by 1.9 Å", "r2SCAN_energies_along_it_eV": [0.0, 0.2, 0.55, 0.37, 0.08, 0.0], "is_the_highest": true}], "a_sequence_of_hops_that_repeats": [1, 2], "at_the_highest_saddle": "Nearest to the guest are 2 F at 2.13 Å and 4 F at 2.43 to 2.48 Å."}, "r2SCAN_as_relaxed_by_sites_in_the_supercell_eV": {"64": 0.54, "256": 0.55, "64, for the larger cell's form and saddle": 0.49}, "structures": {"about": "The cells are the host's r²SCAN ones. The atoms are those within 4.5 Å of the guest, in Å from it, as r²SCAN relaxed them. The saddle needn't lie beside the lowest form.", "space_group": "Pnma (62)", "conventional_cell_ang": [[6.374, 0.0, 0.0], [0.0, 6.862, 0.0], [0.0, 0.0, 4.377]], "supercell_ang": [[12.748, 0.0, -8.754], [-12.748, 0.0, -8.754], [0.0, 13.723, 8.754]], "lowest_form": ["Pd 0.00 0.00 0.00", "F -1.29 -1.33 -0.84", "F 1.90 0.56 0.77", "F 0.63 1.40 -1.80", "F -1.69 0.34 1.86", "Y 0.39 -1.01 2.31", "F -0.35 2.53 0.45", "Y 0.27 -1.00 -2.56", "F 1.64 -2.20 0.67", "F -2.68 1.20 -0.45", "F 0.50 1.22 2.81", "F -1.56 0.37 -2.73", "Y -2.99 -0.97 0.43", "F -1.54 -2.21 1.74", "F 2.50 -0.92 -1.80", "Y 1.89 2.61 -0.26", "Y -1.38 2.51 -1.88", "F 0.51 -3.07 -1.62", "Y 3.51 -0.93 0.28", "Y -1.39 2.50 2.54", "F 2.59 -0.96 2.70", "F 3.76 1.26 -0.54", "F -1.60 -2.36 -2.92", "F 0.50 3.85 -1.59", "F 1.59 0.32 -3.87", "F -2.78 -3.17 -0.43", "F 0.52 -3.17 2.81", "F 2.82 2.63 1.87", "F -0.73 -0.95 4.19", "F -3.91 -0.95 -1.71", "F -0.42 -4.36 0.45"], "highest_saddle": ["Pd 0.00 0.00 0.00", "F -0.37 1.99 0.67", "F 0.37 -1.99 -0.67", "F 1.26 -0.54 2.01", "F -1.26 0.54 -2.01", "F 2.36 0.38 -0.66", "F -2.36 -0.38 0.66", "Y 0.90 1.71 -2.08", "Y -0.90 -1.71 2.08", "F -1.04 0.44 2.78", "F 1.04 -0.44 -2.78", "Y 2.43 -1.76 0.33", "Y -2.43 1.76 -0.33", "Y 0.84 1.74 2.59", "Y -0.85 -1.75 -2.59", "F 0.99 -2.99 1.64", "F -0.99 2.99 -1.64", "F 2.09 2.93 -0.52", "F -2.09 -2.93 0.52", "F 3.02 1.70 1.84", "F -3.02 -1.70 -1.84", "F 3.34 -1.78 -1.79", "F -3.35 1.78 1.79", "F 1.06 -3.06 -2.84", "F -1.06 3.06 2.83", "F 4.29 -0.45 0.58", "F -4.29 0.45 -0.58", "F 1.08 3.88 1.72", "F -1.08 -3.88 -1.72", "Y 4.05 1.72 -0.23", "Y -4.05 -1.72 0.23", "F 3.07 1.77 -2.64", "F -3.07 -1.77 2.64", "F 0.10 -1.75 4.09", "F -0.10 1.75 -4.09", "F 2.18 -3.89 -0.52", "F -2.18 3.89 0.52"]}, "warnings_in_any_run_including_those_set_aside": {"cutoff_below_recommended": "The cutoff of 420 eV is below the recommended 500 eV.", "changed_orbitals": "An atom's p, d or f electrons moved to other orbitals or atoms between two SCF runs.", "neb_end_point": "The last end point is at least 0.328 eV higher than another geometry on the same side of the energy maximum, so the barrier from this end point is underestimated.", "lost_moment": "An atom or the cell lost its initial magnetic moment."}, "run_times": ["a first look at one charge, with several r²SCAN relaxations side by side, in our DFT code (65 atoms): 208 s on 16 vCPUs (AMD EPYC).", "a stretch of the search, which is many r²SCAN relaxations and elastic bands, in our DFT code, 2 runs (65 to 257 atoms): 2,330 to 3,465 s each on 16 vCPUs (AMD EPYC).", "r²SCAN single point, in our DFT code, 2 runs (65 atoms): 13 to 14 s each on 16 vCPUs (AMD EPYC).", "r²SCAN single point, at the higher cutoff and on the finer mesh, in our DFT code, 3 runs (257 atoms): 72 to 88 s each on 16 vCPUs (AMD EPYC).", "relaxations in r²SCAN and then in HSE06, in our DFT code (65 atoms): 45 s on 16 vCPUs (AMD EPYC).", "elastic bands in r²SCAN and then in HSE06, with their ends' relaxations, in our DFT code, 2 runs (65 atoms): 209 to 253 s each on 16 vCPUs (AMD EPYC).", "HSE06 single point, in our DFT code (65 atoms): 34 s on 16 vCPUs (AMD EPYC).", "r²SCAN single points that test a closed shell against spin-polarised states, in our DFT code, 2 runs (65 to 257 atoms): 47 to 245 s each on 16 vCPUs (AMD EPYC).", "r²SCAN and HSE06 single points that test a closed shell against spin-polarised states, in our DFT code (65 atoms): 133 s on 16 vCPUs (AMD EPYC)."]}